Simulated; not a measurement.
{"formula": "Sc6FeGa2", "space_group": "P-62m", "property": "Bader charges", "method": {"name": "r²SCAN, with Bader's analysis of the density", "program": "our DFT code", "known_error": "In our tests on over 100 crystals, our DFT code's and VASP's mean charges of an element differed by 0.01 e in the median, and by about 0.3 e at most, in perchlorates, where our DFT code's match a calculation with all the electrons."}, "notes": ["Sites are numbered by element in the order of the structure's list, and are given only where an element's atoms differ by 0.05 e or more.", "A Bader charge is not an oxidation state: in a salt it's usually smaller, and in an alloy it also counts how the atoms share the space.", "Our own script averages the atoms' charges, and gives any maximum of the density on a bond between two like atoms of a non-metal or metalloid to those atoms.", "Electrons between the atoms, as in an electride, count as an atom's unless the density has a maximum there.", "The remaining notes are on the crystal's structure and ground state.", "r²SCAN puts the magnetic metals Cr, Fe and Co too low in energy beside many of their compounds, so one that has been made can seem unstable, most of all where that element is among its competing phases.", "r²SCAN can give a metal moments that are too large, or that the real one lacks, and can choose the wrong order."], "structure": {"cell": {"a": 7.707, "c": 3.607}, "sites": [["Sc", "3f", 0.4027, 0, 0], ["Sc", "3g", 0.7542, 0, 0.5], ["Fe", "1a", 0, 0, 0], ["Ga", "2d", "1/3", "2/3", 0.5]], "relaxed_in": "r²SCAN", "starting_structure": "a calculated one from the Alexandria database"}, "values": {"mean_charges_e": {"Sc": 1.3, "Fe": -3.17, "Ga": -2.3}, "charges_of_unlike_sites_e": {"Sc1": 1.35, "Sc2": 1.24}, "mean_basin_volumes_Å3": {"Sc": 13.8, "Fe": 34.4, "Ga": 34.1}}, "ground_state": {"method": "r²SCAN", "program": "our DFT code", "energy_above_hull_meV_per_atom": 40, "magnetic_order": "ferrimagnetic"}, "run_times": {"this_property": ["Our DFT code, r²SCAN single point with Bader charges (9 atoms, 686 k-points, spin-polarised): 2.8 min on 4 vCPUs (AMD EPYC)."]}}